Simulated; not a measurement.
{"formula": "Y3Cu", "space_group": "Immm", "property": "plasma frequency and Fermi velocity", "method": {"name": "r²SCAN", "program": "The DFT code and BoltzTraP2 26.3.1", "known_error": "In our tests on 28 metals, its plasma frequencies missed the measured ones by 13% in the median and were mostly too high, most of all in the magnets Fe and FeSn, at 1.7 and 2.6 times the measured."}, "notes": ["BoltzTraP2 interpolated the bands from 766 irreducible k-points. The sums over the Fermi surface are at 300 K, without spin–orbit coupling. The plasma frequency is Drude's, unscreened. All electrons are taken to have one mean free path λ, which isn't calculated. Correlations that make electrons heavier are left out."], "values": {"plasma_frequency_eV": 3.05, "rms_fermi_velocity_1e5_m_per_s": 3.3, "resistivity_times_mean_free_path_1e-16_ohm_m2": 18.8, "lowest_plasma_frequency_eV": 2.43, "highest_plasma_frequency_eV": 3.43, "resistivity_times_mean_free_path_along_best_axis_1e-16_ohm_m2": 15.9, "resistivity_times_mean_free_path_along_worst_axis_1e-16_ohm_m2": 26.9}, "structure": {"cell": {"a": 3.637, "b": 5.285, "c": 11.248}, "sites": [["Y", "2a", 0, 0, 0], ["Y", "4j", 0.5, 0, 0.3006], ["Cu", "2c", 0.5, 0.5, 0]], "relaxed_in": "r²SCAN", "starting_structure": "a calculated one from the Alexandria database"}, "ground_state": {"method": "r²SCAN", "program": "dft", "energy_above_hull_meV_per_atom": 81, "magnetic_order": "none"}, "notes_on_the_results": {"notes": ["The plasma frequency is 3.43 eV along a, 3.20 along b and 2.43 along c, with a root mean square of 3.05. On their own k-mesh, these sums have 0.88 states per eV and atom at the Fermi level.", "The resistivity times λ is 15.9 × 10⁻¹⁶ Ω m² along b, 16.9 along a and 26.9 along c, with a harmonic mean of 18.8.", "The remaining notes are on the crystal's structure and ground state.", "Another structure of this formula, one from Alexandria in space group Pnma, lies 69 meV per atom below the crystal."]}, "run_times": {"this_property": ["r²SCAN single point with band energies, 4 runs (4 atoms, 432 k-points): from 14 s (bands at 112 k-points) to 30 s (bands at 320 k-points) on 4 vCPUs (Intel Xeon), summing to 92 s.", "r²SCAN single point with band energies (4 atoms, 432 k-points, bands at 766 k-points): 9 s on 16 vCPUs (AMD EPYC).", "BoltzTraP2, band interpolation and Boltzmann transport, 3 runs (4 atoms, 4 bands): from 4 s (112 irreducible k-points) to 8 s (766 irreducible k-points) on 4 vCPUs (AMD EPYC), summing to 17 s.", "Together these used 9.7 vCPU-minutes."]}}